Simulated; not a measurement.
{"formula": "SrCa2MgRh", "space_group": "P4/mmm", "property": "optical response and colour of a metal", "method": {"name": "r²SCAN", "program": "dft", "known_error": "In our tests on 21 metals, its reflectance near 633 nm missed the measured one by 4 percentage points in the median, but by 19 to 28 in copper, TiN and AuAl₂, and in an earlier test by 38 in VN."}, "notes": ["The spectrum is that of independent particles, without local fields or spin–orbit coupling. The free electrons' damping isn't calculated, but taken as 0.1 eV. The transitions between bands are smeared by 0.1 eV, and their lifetimes, which would smooth peaks and dips, are left out.", "A reflectance is a flat surface's at normal incidence, and the colour is that of its mirror reflection in daylight. They and ε are means over polarisations. The film is free-standing and has that mean ε, and the sunlight is AM1.5G. The sphere is far smaller than the wavelength, and a value for a range is a mean over photon energy.", "These are the figures of the magnetic order that is given, and can change much with that order. The plasma energy and colour can be far off if the moments are false.", "The lowest plasmon is taken as the first energy at which ε₁ rises through zero with an ε₂ under 2, or under 5 if that zero is sharp. The strongest peak of energy loss can lie far higher."], "caution": "The crystal's structure or ground state is in some doubt; see the notes after the results.", "structure": {"cell": {"a": 5.494, "c": 5.32}, "sites": [["Sr", "1a", 0, 0, 0], ["Ca", "2e", 0, 0.5, 0.5], ["Mg", "1c", 0.5, 0.5, 0], ["Rh", "1d", 0.5, 0.5, 0.5]], "relaxed_in": "r²SCAN", "starting_structure": "a calculated one from the Alexandria database"}, "values": {"unscreened_plasma_energy_of_free_electrons_eV": 3.68, "least_unscreened_plasma_energy_over_polarisations_eV": 3.22, "polarisation_of_plasmon_and_onset": "along c", "lowest_plasmon_eV": 4.96, "interband_onset_eV": null, "width_of_clear_window_above_plasmon_eV": 0.0, "reflectance_percent": {"450 nm": 50, "550 nm": 52, "633 nm": 52, "650 nm": 52}, "permittivity_at_633_nm": {"ε1": -3.7, "ε2": 9.9}, "interband_ε2": {"0.5 eV": 36, "0.75 eV": 34, "1 eV": 20, "1.25 eV": 14, "1.5 eV": 12, "2 eV": 9.6, "3 eV": 5.2, "5 eV": 2.5}, "plasmonic_quality_−ε1/ε2_at_633_nm": 0.37, "colour_CIELAB": {"L*": 77, "a*": 0, "b*": 2, "C*": 2}, "sunlight_absorbed_by_an_opaque_piece_percent": 42, "daylight_through_a_10_nm_film_percent": 43, "width_of_hyperbolic_range_eV": 0.0, "absorption_of_a_small_sphere_in_water_um2_per_um3": {"400 to 700 nm": 35, "700 to 1350 nm": 8.8}, "mean_interband_ε2_from_800_to_2500_nm": 23}, "ground_state": {"method": "r²SCAN", "program": "dft", "energy_above_hull_meV_per_atom": 84, "magnetic_order": "ferromagnetic"}, "notes_on_the_results": {"notes": ["The free electrons' plasma energy is 3.68 eV (3.2 across c and 4.4 along c). The plasmon is given for light polarised along c, where the crystal conducts best. With the transitions between bands, the lowest plasmon lies at 4.96 eV, where that polarisation's ε₁ rises through zero and ε₂, with the free electrons' part, is 1.6. By axis, the lowest plasmons are: 6.95 eV across c and 4.96 eV along c.", "Up to 8 eV, the mean ε₂ of the transitions between bands has a local peak of 2.3 at 7.2 eV. For light polarised along c, the ε₂ of the transitions between bands is already over 1 at 0.3 eV, the lowest energy that is looked at, so no onset is given. It is over 1 at the plasmon, so no clear window, in which it would stay under 1, opens there.", "At 633 nm, by axis, ε is −1.7 + 10i across c and −7.6 + 9.1i along c. Depending on the polarisation, it reflects 46% across c and 63% along c, a contrast of 17 points.", "Between 0.5 and 5 eV, a small sphere of it in water absorbs with its most prominent peak at 4.47 eV, where its cross-section for each volume is 100 μm² per μm³ and ε is −1.8 + 3.5i for the polarisation that absorbs most. The sphere's plasmon needs ε₁ near −3.5 and a small ε₂.", "From 4.97 eV to 5.35 eV, ε₁ is negative for one polarisation and positive for another, and that is the widest of several such stretches. But to count as hyperbolic it has to be larger in size than ε₂ in both, and no such range is 0.05 eV wide. Within that stretch it comes nearest at 5.16 eV, where ε is −0.81 + 3.2i across c and 0.30 + 2.1i along c.", "The remaining notes are on the crystal's structure and ground state.", "DFT often gives a metal weak moments that the real one lacks, so this one's may not be real."]}, "run_times": {"this_property": ["r²SCAN single point with independent-particle optics (5 atoms, 588 k-points, 294-point k-mesh for the optics, 94 bands, k·p interpolation between the k-points, spin-polarised): 1.9 min on 4 vCPUs (Intel Xeon)."]}}